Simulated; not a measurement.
{"formula": "Hf2Pd2Cu2InAl", "space_group": "P-4m2", "property": "optical response and colour of a metal", "method": {"name": "r²SCAN", "program": "dft", "known_error": "In our tests on 21 metals, its reflectance near 633 nm missed the measured one by 4 percentage points in the median, but by 19 to 28 in copper, TiN and AuAl₂, and in an earlier test by 38 in VN."}, "notes": ["The spectrum is that of independent particles, without local fields or spin–orbit coupling. The free electrons' damping isn't calculated, but taken as 0.1 eV. The transitions between bands are smeared by 0.1 eV, and their lifetimes, which would smooth peaks and dips, are left out.", "A reflectance is a flat surface's at normal incidence, and the colour is that of its mirror reflection in daylight. They and ε are means over polarisations. The film is free-standing and has that mean ε, and the sunlight is AM1.5G. The sphere is far smaller than the wavelength, and a value for a range is a mean over photon energy. The dip is the lowest clear local minimum from 390 to 750 nm, and its place is only rough.", "r²SCAN puts the filled d bands of Cu too high, so any transitions from them begin too low, in a true metal by some tenths of an eV.", "The lowest plasmon is taken as the first energy at which ε₁ rises through zero with an ε₂ under 2, or under 5 if that zero is sharp. The strongest peak of energy loss can lie far higher. Over 8 eV ε₁ often grazes zero, so the plasmon can be many eV wide, and another zero could have counted. Its energy hasn't been tested against measurement."], "values": {"unscreened_plasma_energy_of_free_electrons_eV": 4.03, "least_unscreened_plasma_energy_over_polarisations_eV": 3.8, "polarisation_of_plasmon_and_onset": "none, as they are those of the mean ε", "lowest_plasmon_eV": 13.61, "interband_onset_eV": null, "reflectance_percent": {"450 nm": 34, "550 nm": 42, "633 nm": 54, "650 nm": 56}, "permittivity_at_633_nm": {"ε1": -3.6, "ε2": 14}, "dip_in_reflectance": {"wavelength_nm": 460, "reflectance_percent": 34}, "interband_ε2": {"0.5 eV": 18, "0.75 eV": 21, "1 eV": 31, "1.25 eV": 31, "1.5 eV": 26, "2 eV": 13, "3 eV": 11, "5 eV": 13}, "plasmonic_quality_−ε1/ε2_at_633_nm": 0.25, "colour_CIELAB": {"L*": 72, "a*": 7, "b*": 11, "C*": 13}, "sunlight_absorbed_by_an_opaque_piece_percent": 48, "daylight_through_a_10_nm_film_percent": 38, "width_of_hyperbolic_range_eV": 0.0, "absorption_of_a_small_sphere_in_water_um2_per_um3": {"400 to 700 nm": 17, "700 to 1350 nm": 5.1}, "mean_interband_ε2_from_800_to_2500_nm": 27}, "structure": {"cell": {"a": 4.483, "c": 6.437}, "sites": [["Hf", "1a", 0, 0, 0], ["Hf", "1c", 0.5, 0.5, 0.5], ["Pd", "2g", 0, 0.5, 0.2663], ["Cu", "2g", 0, 0.5, 0.7357], ["In", "1b", 0.5, 0.5, 0], ["Al", "1d", 0, 0, 0.5]], "relaxed_in": "r²SCAN", "starting_structure": "a calculated one from the Open Quantum Materials Database"}, "ground_state": {"method": "r²SCAN", "program": "dft", "energy_above_hull_meV_per_atom": 15, "magnetic_order": "none"}, "notes_on_the_results": {"notes": ["The free electrons' plasma energy is 4.03 eV (4.1 across c and 3.8 along c). The mean ε₁ first rises through zero at 0.73 eV, but with an ε₂ of 25 that is too damped to count as a plasmon. The lowest zero that is sharp, or has little loss, is the plasmon at 13.61 eV.", "Up to 8 eV, the mean ε₂ of the transitions between bands has local peaks of 33 at 1.1 eV and 14 at 4.0 eV. It is already over 1 at 0.3 eV, the lowest energy that is looked at, so no onset is given. A clear window, in which it stays under 1 just above the plasmon, is looked for only where the plasmon lies under 5 eV.", "Between 0.5 and 5 eV, a small sphere of it in water absorbs with its most prominent peak at 2.39 eV, where its cross-section for each volume is 20 μm² per μm³ and ε is 1.9 + 9.3i for the polarisation that absorbs most. By 5 eV that cross-section has risen further, to 39. The sphere's plasmon needs ε₁ near −3.5 and a small ε₂.", "From 4.90 eV to 5.12 eV, ε₁ is negative for one polarisation and positive for another, and that is the widest of several such stretches. But to count as hyperbolic it has to be larger in size than ε₂ in both, and no such range is 0.05 eV wide. Within that stretch it comes nearest at 4.95 eV, where ε is −0.36 + 13i across c and 0.36 + 12i along c."]}, "run_times": {"this_property": ["r²SCAN single point with independent-particle optics (8 atoms, 490 k-points, 245-point k-mesh for the optics, 133 bands, k·p interpolation between the k-points): 74 s on 4 vCPUs (AMD EPYC)."]}}